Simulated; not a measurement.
{"formula": "C21H44LiN3Si2", "space_group": "P1", "property": "electric field gradients and quadrupole couplings", "method": {"name": "r²SCAN+rVV10", "program": "dft", "known_error": "In our tests on 74 crystals, 83 quadrupole couplings of various elements lay typically 10% from the measured ones, and within 25% four times in five, though small ones can be far off."}, "notes": ["The gradients are for atoms at rest. Vzz is the tensor's principal value of largest size. A coupling is the size of eQVzz/h, for the isotope's tabulated quadrupole moment Q (Stone, IAEA, INDC(NDS)-0833, 2021). A site's number counts its element's sites in the structure's order.", "Our tests had no ²H, and no ¹⁴N in a molecule. Where water or a CH₃, NH₃ or NH₄ group turns, a measured coupling is an average, and can be far smaller.", "The remaining notes are on the crystal's structure and ground state.", "In a crystal of molecules, the gap in r²SCAN+rVV10 was typically 35 to 45% narrower than by G₀W₀ in our tests."], "caution": "Some of these results are doubtful; see the notes after them.", "values": {"sites": {"Li": {"Vzz_1e21_V_per_m2": 0.49, "asymmetry": 0.92, "isotope": "7Li", "quadrupole_coupling_size_MHz": 0.478, "highest_NQR_line_MHz": 0.271}, "Si1": {"Vzz_1e21_V_per_m2": -1.72, "asymmetry": 0.48}, "Si2": {"Vzz_1e21_V_per_m2": -1.7, "asymmetry": 0.24}, "C1": {"Vzz_1e21_V_per_m2": -1.62, "asymmetry": 0.01}, "C2": {"Vzz_1e21_V_per_m2": -0.37, "asymmetry": 0.35}, "C3": {"Vzz_1e21_V_per_m2": 2.19, "asymmetry": 0.2}, "C4": {"Vzz_1e21_V_per_m2": -1.59, "asymmetry": 0.04}, "C5": {"Vzz_1e21_V_per_m2": -0.5, "asymmetry": 0.64}, "C6": {"Vzz_1e21_V_per_m2": 2.33, "asymmetry": 0.16}, "C7": {"Vzz_1e21_V_per_m2": -1.66, "asymmetry": 0.09}, "C8": {"Vzz_1e21_V_per_m2": -1.63, "asymmetry": 0.12}, "C9": {"Vzz_1e21_V_per_m2": -0.38, "asymmetry": 0.27}, "C10": {"Vzz_1e21_V_per_m2": -0.45, "asymmetry": 0.15}, "C11": {"Vzz_1e21_V_per_m2": 2.46, "asymmetry": 0.31}, "C12": {"Vzz_1e21_V_per_m2": 2.19, "asymmetry": 0.21}, "C13": {"Vzz_1e21_V_per_m2": -0.44, "asymmetry": 0.5}, "C14": {"Vzz_1e21_V_per_m2": 0.5, "asymmetry": 0.64}, "C15": {"Vzz_1e21_V_per_m2": -0.57, "asymmetry": 0.08}, "C16": {"Vzz_1e21_V_per_m2": -1.62, "asymmetry": 0.13}, "C17": {"Vzz_1e21_V_per_m2": 2.15, "asymmetry": 0.03}, "C18": {"Vzz_1e21_V_per_m2": -1.58, "asymmetry": 0.11}, "C19": {"Vzz_1e21_V_per_m2": -0.47, "asymmetry": 0.32}, "C20": {"Vzz_1e21_V_per_m2": 2.18, "asymmetry": 0.08}, "C21": {"Vzz_1e21_V_per_m2": 0.44, "asymmetry": 0.81}, "N1": {"Vzz_1e21_V_per_m2": 2.81, "asymmetry": 0.45, "Vzz_axis": "at 26° to its shortest bond (to Si)", "isotope": "14N", "quadrupole_coupling_size_MHz": 1.39, "highest_NQR_line_MHz": 1.2}, "N2": {"Vzz_1e21_V_per_m2": -10.2, "asymmetry": 0.01, "Vzz_axis": "at 72° to its shortest bond (to C)", "isotope": "14N", "quadrupole_coupling_size_MHz": 5.05, "highest_NQR_line_MHz": 3.8}, "N3": {"Vzz_1e21_V_per_m2": -11.2, "asymmetry": 0.03, "Vzz_axis": "at 74° to its shortest bond (to C)", "isotope": "14N", "quadrupole_coupling_size_MHz": 5.51, "highest_NQR_line_MHz": 4.18}, "H1": {"Vzz_1e21_V_per_m2": 2.67, "asymmetry": 0.02, "isotope": "2H", "quadrupole_coupling_size_MHz": 0.185, "highest_NQR_line_MHz": 0.14}, "H2": {"Vzz_1e21_V_per_m2": 2.45, "asymmetry": 0.03, "isotope": "2H", "quadrupole_coupling_size_MHz": 0.17, "highest_NQR_line_MHz": 0.128}, "H3": {"Vzz_1e21_V_per_m2": 2.77, "asymmetry": 0.02, "isotope": "2H", "quadrupole_coupling_size_MHz": 0.191, "highest_NQR_line_MHz": 0.144}, "H4": {"Vzz_1e21_V_per_m2": 2.86, "asymmetry": 0.04, "isotope": "2H", "quadrupole_coupling_size_MHz": 0.197, "highest_NQR_line_MHz": 0.15}, "H5": {"Vzz_1e21_V_per_m2": 2.88, "asymmetry": 0.04, "isotope": "2H", "quadrupole_coupling_size_MHz": 0.199, "highest_NQR_line_MHz": 0.152}, "H6": {"Vzz_1e21_V_per_m2": 2.7, "asymmetry": 0.01, "isotope": "2H", "quadrupole_coupling_size_MHz": 0.187, "highest_NQR_line_MHz": 0.141}, "H7": {"Vzz_1e21_V_per_m2": 2.69, "asymmetry": 0.01, "isotope": "2H", "quadrupole_coupling_size_MHz": 0.186, "highest_NQR_line_MHz": 0.14}, "H8": {"Vzz_1e21_V_per_m2": 2.52, "asymmetry": 0.05, "isotope": "2H", "quadrupole_coupling_size_MHz": 0.174, "highest_NQR_line_MHz": 0.133}, "H9": {"Vzz_1e21_V_per_m2": 2.68, "asymmetry": 0.05, "isotope": "2H", "quadrupole_coupling_size_MHz": 0.185, "highest_NQR_line_MHz": 0.141}, "H10": {"Vzz_1e21_V_per_m2": 2.9, "asymmetry": 0.04, "isotope": "2H", "quadrupole_coupling_size_MHz": 0.2, "highest_NQR_line_MHz": 0.152}, "H11": {"Vzz_1e21_V_per_m2": 2.87, "asymmetry": 0.04, "isotope": "2H", "quadrupole_coupling_size_MHz": 0.199, "highest_NQR_line_MHz": 0.151}, "H12": {"Vzz_1e21_V_per_m2": 2.89, "asymmetry": 0.04, "isotope": "2H", "quadrupole_coupling_size_MHz": 0.2, "highest_NQR_line_MHz": 0.152}, "H13": {"Vzz_1e21_V_per_m2": 2.89, "asymmetry": 0.04, "isotope": "2H", "quadrupole_coupling_size_MHz": 0.2, "highest_NQR_line_MHz": 0.152}, "H14": {"Vzz_1e21_V_per_m2": 2.53, "asymmetry": 0.05, "isotope": "2H", "quadrupole_coupling_size_MHz": 0.175, "highest_NQR_line_MHz": 0.133}, "H15": {"Vzz_1e21_V_per_m2": 2.76, "asymmetry": 0.02, "isotope": "2H", "quadrupole_coupling_size_MHz": 0.191, "highest_NQR_line_MHz": 0.144}, "H16": {"Vzz_1e21_V_per_m2": 2.7, "asymmetry": 0.05, "isotope": "2H", "quadrupole_coupling_size_MHz": 0.187, "highest_NQR_line_MHz": 0.142}, "H17": {"Vzz_1e21_V_per_m2": 2.72, "asymmetry": 0.02, "isotope": "2H", "quadrupole_coupling_size_MHz": 0.188, "highest_NQR_line_MHz": 0.142}, "H18": {"Vzz_1e21_V_per_m2": 2.88, "asymmetry": 0.04, "isotope": "2H", "quadrupole_coupling_size_MHz": 0.199, "highest_NQR_line_MHz": 0.151}, "H19": {"Vzz_1e21_V_per_m2": 2.87, "asymmetry": 0.04, "isotope": "2H", "quadrupole_coupling_size_MHz": 0.198, "highest_NQR_line_MHz": 0.15}, "H20": {"Vzz_1e21_V_per_m2": 2.88, "asymmetry": 0.05, "isotope": "2H", "quadrupole_coupling_size_MHz": 0.199, "highest_NQR_line_MHz": 0.152}, "H21": {"Vzz_1e21_V_per_m2": 2.76, "asymmetry": 0.01, "isotope": "2H", "quadrupole_coupling_size_MHz": 0.191, "highest_NQR_line_MHz": 0.144}, "H22": {"Vzz_1e21_V_per_m2": 2.87, "asymmetry": 0.04, "isotope": "2H", "quadrupole_coupling_size_MHz": 0.198, "highest_NQR_line_MHz": 0.151}, "H23": {"Vzz_1e21_V_per_m2": 2.77, "asymmetry": 0.01, "isotope": "2H", "quadrupole_coupling_size_MHz": 0.191, "highest_NQR_line_MHz": 0.144}, "H24": {"Vzz_1e21_V_per_m2": 2.55, "asymmetry": 0.04, "isotope": "2H", "quadrupole_coupling_size_MHz": 0.176, "highest_NQR_line_MHz": 0.134}, "H25": {"Vzz_1e21_V_per_m2": 2.73, "asymmetry": 0.06, "isotope": "2H", "quadrupole_coupling_size_MHz": 0.189, "highest_NQR_line_MHz": 0.145}, "H26": {"Vzz_1e21_V_per_m2": 2.73, "asymmetry": 0.02, "isotope": "2H", "quadrupole_coupling_size_MHz": 0.189, "highest_NQR_line_MHz": 0.143}, "H27": {"Vzz_1e21_V_per_m2": 2.69, "asymmetry": 0.05, "isotope": "2H", "quadrupole_coupling_size_MHz": 0.186, "highest_NQR_line_MHz": 0.142}, "H28": {"Vzz_1e21_V_per_m2": 2.69, "asymmetry": 0.01, "isotope": "2H", "quadrupole_coupling_size_MHz": 0.186, "highest_NQR_line_MHz": 0.14}, "H29": {"Vzz_1e21_V_per_m2": 2.68, "asymmetry": 0.02, "isotope": "2H", "quadrupole_coupling_size_MHz": 0.185, "highest_NQR_line_MHz": 0.14}, "H30": {"Vzz_1e21_V_per_m2": 2.75, "asymmetry": 0.01, "isotope": "2H", "quadrupole_coupling_size_MHz": 0.19, "highest_NQR_line_MHz": 0.143}, "H31": {"Vzz_1e21_V_per_m2": 2.61, "asymmetry": 0.06, "isotope": "2H", "quadrupole_coupling_size_MHz": 0.181, "highest_NQR_line_MHz": 0.138}, "H32": {"Vzz_1e21_V_per_m2": 2.87, "asymmetry": 0.05, "isotope": "2H", "quadrupole_coupling_size_MHz": 0.199, "highest_NQR_line_MHz": 0.151}, "H33": {"Vzz_1e21_V_per_m2": 2.88, "asymmetry": 0.04, "isotope": "2H", "quadrupole_coupling_size_MHz": 0.199, "highest_NQR_line_MHz": 0.151}, "H34": {"Vzz_1e21_V_per_m2": 2.82, "asymmetry": 0.02, "isotope": "2H", "quadrupole_coupling_size_MHz": 0.195, "highest_NQR_line_MHz": 0.147}, "H35": {"Vzz_1e21_V_per_m2": 2.86, "asymmetry": 0.03, "isotope": "2H", "quadrupole_coupling_size_MHz": 0.197, "highest_NQR_line_MHz": 0.15}, "H36": {"Vzz_1e21_V_per_m2": 2.87, "asymmetry": 0.04, "isotope": "2H", "quadrupole_coupling_size_MHz": 0.198, "highest_NQR_line_MHz": 0.151}, "H37": {"Vzz_1e21_V_per_m2": 2.73, "asymmetry": 0.04, "isotope": "2H", "quadrupole_coupling_size_MHz": 0.189, "highest_NQR_line_MHz": 0.143}, "H38": {"Vzz_1e21_V_per_m2": 2.71, "asymmetry": 0.02, "isotope": "2H", "quadrupole_coupling_size_MHz": 0.188, "highest_NQR_line_MHz": 0.142}, "H39": {"Vzz_1e21_V_per_m2": 2.72, "asymmetry": 0.01, "isotope": "2H", "quadrupole_coupling_size_MHz": 0.188, "highest_NQR_line_MHz": 0.142}, "H40": {"Vzz_1e21_V_per_m2": 2.88, "asymmetry": 0.04, "isotope": "2H", "quadrupole_coupling_size_MHz": 0.199, "highest_NQR_line_MHz": 0.151}, "H41": {"Vzz_1e21_V_per_m2": 2.87, "asymmetry": 0.04, "isotope": "2H", "quadrupole_coupling_size_MHz": 0.199, "highest_NQR_line_MHz": 0.151}, "H42": {"Vzz_1e21_V_per_m2": 2.57, "asymmetry": 0.04, "isotope": "2H", "quadrupole_coupling_size_MHz": 0.177, "highest_NQR_line_MHz": 0.135}, "H43": {"Vzz_1e21_V_per_m2": 2.89, "asymmetry": 0.04, "isotope": "2H", "quadrupole_coupling_size_MHz": 0.2, "highest_NQR_line_MHz": 0.152}, "H44": {"Vzz_1e21_V_per_m2": 2.89, "asymmetry": 0.03, "isotope": "2H", "quadrupole_coupling_size_MHz": 0.2, "highest_NQR_line_MHz": 0.152}}}, "structure": {"cell": {"a": 7.536, "b": 8.944, "c": 10.313, "alpha": 111.68, "beta": 106.43, "gamma": 97.82}, "sites": [["Li", "1a", -0.0009, 0.005, -0.0017], ["Si", "1a", 0.0099, 0.2351, 0.2902], ["Si", "1a", 0.1956, 0.9578, 0.2863], ["C", "1a", 0.0176, 0.787, 0.2864], ["C", "1a", 0.105, 0.3203, 0.8451], ["C", "1a", 0.1517, 0.8293, 0.7887], ["C", "1a", 0.2066, 0.4332, 0.425], ["C", "1a", 0.2563, 0.2974, 0.9652], ["C", "1a", 0.2898, 0.1256, 0.903], ["C", "1a", 0.3424, 0.8434, 0.1833], ["C", "1a", 0.363, 0.0802, 0.488], ["C", "1a", 0.4993, 0.6263, 0.8648], ["C", "1a", 0.598, 0.486, 0.8327], ["C", "1a", 0.6465, 0.7953, 0.9332], ["C", "1a", 0.6629, 0.8413, 0.716], ["C", "1a", 0.708, 0.5011, 0.7331], ["C", "1a", 0.7894, 0.8587, 0.6267], ["C", "1a", 0.8477, 0.6969, 0.5697], ["C", "1a", 0.8499, 0.2923, 0.1476], ["C", "1a", 0.8543, 0.6717, 0.806], ["C", "1a", 0.8629, 0.1954, 0.4011], ["C", "1a", 0.9245, 0.1745, 0.7704], ["C", "1a", 0.9705, 0.0075, 0.7118], ["C", "1a", 0.9711, 0.683, 0.708], ["N", "1a", 0.0924, 0.0739, 0.2073], ["N", "1a", 0.1099, 0.9924, 0.837], ["N", "1a", 0.7657, 0.8129, 0.8454], ["H", "1a", 0.0185, 0.5686, 0.6753], ["H", "1a", 0.0394, 0.0055, 0.6296], ["H", "1a", 0.0709, 0.4389, 0.894], ["H", "1a", 0.0909, 0.7201, 0.3451], ["H", "1a", 0.1502, 0.5388, 0.4728], ["H", "1a", 0.1626, 0.3267, 0.7601], ["H", "1a", 0.2098, 0.3114, 0.0596], ["H", "1a", 0.2325, 0.8192, 0.7128], ["H", "1a", 0.2453, 0.8232, 0.8882], ["H", "1a", 0.2495, 0.7409, 0.0755], ["H", "1a", 0.2985, 0.4687, 0.3699], ["H", "1a", 0.2973, 0.4132, 0.5172], ["H", "1a", 0.2893, 0.1504, 0.557], ["H", "1a", 0.3558, 0.1145, 0.8179], ["H", "1a", 0.3925, 0.3927, 0.0099], ["H", "1a", 0.3887, 0.1067, 0.9926], ["H", "1a", 0.3892, 0.6078, 0.7605], ["H", "1a", 0.4175, -0.0027, 0.5359], ["H", "1a", 0.4298, 0.7876, 0.2469], ["H", "1a", 0.4393, 0.926, 0.1617], ["H", "1a", 0.4266, 0.6255, 0.9425], ["H", "1a", 0.4864, 0.1697, 0.4982], ["H", "1a", 0.4939, 0.3636, 0.7791], ["H", "1a", 0.5321, 0.7392, 0.6384], ["H", "1a", 0.5765, 0.8967, 0.9504], ["H", "1a", 0.6064, 0.4821, 0.6253], ["H", "1a", 0.6158, 0.9542, 0.7591], ["H", "1a", 0.6976, 0.4955, 0.9382], ["H", "1a", 0.7027, 0.8784, 0.5324], ["H", "1a", 0.7208, 0.5901, 0.502], ["H", "1a", 0.7446, 0.8179, 0.0438], ["H", "1a", 0.7387, 0.184, 0.0543], ["H", "1a", 0.7416, 0.0839, 0.3324], ["H", "1a", 0.7838, 0.4047, 0.7093], ["H", "1a", 0.7757, 0.3797, 0.2007], ["H", "1a", 0.8054, 0.3005, 0.4482], ["H", "1a", 0.82, 0.1821, 0.6765], ["H", "1a", 0.8545, 0.1793, 0.8511], ["H", "1a", 0.9301, 0.7004, 0.4985], ["H", "1a", 0.9317, 0.3549, 0.101], ["H", "1a", 0.9193, 0.8374, 0.3402], ["H", "1a", 0.9533, 0.6847, 0.9135], ["H", "1a", 0.9295, 0.6941, 0.1726], ["H", "1a", 0.9512, 0.1751, 0.4942]], "relaxed_in": "r²SCAN+rVV10", "starting_structure": "a measured one from the Crystallography Open Database"}, "ground_state": {"method": "r²SCAN+rVV10", "program": "dft", "energy_above_hull_meV_per_atom": 118, "magnetic_order": "none"}, "notes_on_the_results": {"notes": ["By Löwdin's projections, N1's p orbital along the axis of Vzz holds 1.41 electrons, and the two across it 1.65 each on average; N2's p orbital along the axis of Vzz holds 1.68 electrons, and the two across it 1.15 each on average; N3's p orbital along the axis of Vzz holds 1.71 electrons, and the two across it 1.14 each on average. These counts move charge from anions to cations, so they compare only between sites with like neighbours, and to about 0.03 electron. In our tests such counts followed large changes of a gradient, but not always those of about 10%.", "Where the asymmetry is near 1, Vzz's sign and axis say little.", "The remaining notes are on the crystal's structure and ground state.", "Its volume ends 5% smaller than in the measured structure from which it began. The calculation leaves out thermal and zero-point expansion."]}, "run_times": {"this_property": ["r²SCAN+rVV10 single point with electric field gradients (71 atoms, 80 k-points): 37 s on 16 vCPUs (AMD EPYC).", "r²SCAN+rVV10 single point (71 atoms, 80 k-points): 49 s on 16 vCPUs (AMD EPYC).", "Together these used 23 vCPU-minutes."]}}